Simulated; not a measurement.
{"material": "perovskite SrZrO₃ with 4 Ba for Sr in 8 formula units, with its cations in a quasi-random order, stress-free", "wanted": "its permittivity, soft modes and gap, as a capacitor's dielectric", "series": ["perovskite SrMO₃ with 4 Ba for Sr in 8 formula units, with its cations in a quasi-random order, stress-free: M changes", "perovskite SrZrO₃ with n times 1 Ba for Sr, with its cations in a quasi-random order, stress-free: the share changes", "perovskite SrZrO₃ with 4 M for Sr in 8 formula units, with its cations in a quasi-random order, stress-free: M changes"], "method": "Plane-wave PAW DFT in VASP 6.6.1 (a patched build, r10), at 0 K and without spin, in a neutral periodic cell, Sr₄Ba₄Zr₈O₂₄. It has a cutoff of 600 eV, mostly the GW potentials, a correction for Pulay stress, and 8 k-points, moved a quarter of a step off Γ. Its cations' order is the one in that cell whose pair correlations are nearest to a random alloy's. The learned potential PET-MAD searched for distortions from 34 shaken starts, and PBEsol relaxed its lowest 3 minima and went on from the lowest. As the cell repeats, its added Ba atoms form an endless network of sites under 4 Å apart. Each functional relaxed the atoms and the lattice itself, and went on downhill wherever a vibration at Γ was unstable, alone or with a strain, whose stiffness was taken from the learned potential. So only distortions with this cell's period were tried. Force constants are by central differences: along all 117 directions in PBEsol, and along the soft and polar ones (22 in r²SCAN+rVV10 and 22 in the LDA) in the others, with PBEsol's between the rest. Optical permittivities and Born charges are by perturbation theory, which VASP doesn't have for meta-GGAs. So each permittivity that is labelled r²SCAN+rVV10 has that functional's structure and forces, but PBEsol's optical part and Born charges on that structure. For fields of 1 MV/cm, the atoms are relaxed at fixed strain under the field's forces on their zero-field Born charges, with the symmetry that the field leaves. Gaps are on a finer mesh through Γ. A hybrid's is for the r²SCAN+rVV10 structure, as PBEsol's gap there plus the hybrid's change from it on a coarse mesh. The dielectric-dependent hybrid is PBE0 with its share of exact exchange set to 1 over PBEsol's mean optical permittivity there.", "definitions": "Permittivities are relative and at fixed strain, for one domain with classical ions at 0 K, and have no part from moving walls, hopping defects or carriers. a, b and c are the conventional axes of the ideal perovskite structure, as this cell deforms them. Where it shears them, values along a, b and c are along the three perpendicular directions that lie nearest to them. A mean is a third of the trace. A numerical range is for every force constant being 0.1 eV/Å² stiffer or softer, and a permittivity is given as over a value where a direction that carries a dipole is too flat to resolve. The permittivity between two fields is the change in electric displacement over the change in field, each applied to the relaxed cell. An axis's soft mode is the lowest transverse vibration that gives at least a tenth of the ions' permittivity along it, or else the one that gives most. Where several give about a tenth, a slight change in the forces can change which that is. A negative frequency is an imaginary one. A polar distortion is one that allows a polarisation which the ions on their ideal sites wouldn't, and may be only a dopant's off-centring. Shifts are from the nearest ideal sites, less the anions' mean shift. Their polarisation has no part from the electrons, and includes that of the atoms that move around a dopant or vacancy, which isn't ferroelectricity. Space groups hold within 0.012 Å, and coordinations are Hoppe's effective ones. A cell's framework is the bonds of the cations on Zr's sites, up to 1.3 times each one's mean length. The cell counts as its phase while it keeps most of the ideal framework's bonds, gains few others, and keeps roughly its shape, so it may be tilted, distorted, or rebuilt around a dopant.", "known_errors": ["Against measurements, where the first method is judged by marks that were set beforehand. In these checks alone, a cell with any polar distortion counts as having a 1/ε of 0, since none of the measured crystals is ferroelectric.", "1/ε of zirconates, hafnates, scandates and like perovskites at room temperature, in r²SCAN+rVV10, PBEsol and the LDA: 22 values are off by a mean 10%, 13% and 11%, or with signs −2.5%, −8% and −2.3% (mark 20%). That passes.", "1/ε between undoped oxides or their axes, in r²SCAN+rVV10, PBEsol and the LDA: 20 changes are off by 23%, 24% and 26% of their mean size (mark 50%); the sign is right in 20, 20 and 20 of 20 (mark 80%). That passes. Scored again afterwards, with each polar cell's own permittivity: 20 changes are off by 24%, 26% and 26% of their mean size; the sign is right in 20, 19 and 20 of 20.", "1/ε with doping or alloying, in rutile, perovskites and MgO, where Al in rutile has only a sign, in r²SCAN+rVV10, PBEsol and the LDA: 7 changes are off by 132%, 122% and 136% of their mean size (mark 50%); the sign is right in 8, 5 and 7 of 10 (mark 80%). That misses. Scored again afterwards, with each polar cell's own permittivity: 7 changes are off by 62%, 72% and 63% of their mean size; the sign is right in 8, 6 and 7 of 10.", "The permittivity in a field has no check against measurements for such oxides.", "Undoped oxides' soft modes at room temperature, in r²SCAN+rVV10, PBEsol and the LDA: 11 values are off by a mean 17%, 27% and 15%, or with signs −14%, −27% and −9% (mark 15%). That misses.", "Undoped oxides' lattice constants at room temperature, in r²SCAN+rVV10, PBEsol and the LDA: 12 values are off by a mean 0.2%, 0.3% and 1.2%, or with signs −0.2%, −0.3% and −1.2% (mark 0.5%). That passes.", "Undoped oxides' optical permittivity, which for the first method is PBEsol's on its structure, in r²SCAN+rVV10, PBEsol and the LDA: 7 values are off by a mean 15%, 16% and 15%, or with signs 15%, 16% and 15% (mark 10%). That misses.", "Undoped oxides' gaps, mostly optical ones, in HSE06, the dielectric-dependent hybrid, r²SCAN+rVV10, PBEsol and the LDA: 18 values are off by a mean 8%, 6%, 29%, 42% and 40%, or with signs −2.6%, 3.0%, −29%, −42% and −40% (mark 10%); 11 changes are off by 38%, 20%, 38%, 48% and 43% of their mean size (mark 50%); the sign is right in 10, 11, 10, 9 and 10 of 11 (mark 80%). That passes.", "A ferroelectric cell's permittivity is that of one frozen domain. So a dopant or strain that makes it more polar can lower it here, and yet raise it at room temperature, by bringing the Curie point nearer. No such permittivity has a check against measurements.", "A finer k-mesh moved a soft mode's force constant by up to 0.1 eV/Å² in rutile, anatase and SrTiO₃, which is about 3% of a permittivity of 100, and 30% of one of 1,000. Equivalent axes can differ by as much. Four cases were repeated whole on finer meshes, which moved their gaps by under 1%.", "In the first 63 repeats in Quantum ESPRESSO, with other potentials, PBEsol's 1/ε differed by a median 3%. Soft crystals differed more: KTaO₃'s permittivity was about 330 here and 2,500 there, and BaO's 109 and 75.", "A doped cell is one arrangement, and not an average over them. So the arrangement, and the cell's shape, can decide the sign of a change, and of a trend with the share.", "The learned potential slightly favours polar forms. Of the first 135 cells that were searched again from another seed, two ended lower, by 1 and 4 meV per formula unit. "], "doubts": ["Some of these results are doubtful; see the notes after them."], "static_permittivity_along_a_b_c": {"r²SCAN+rVV10": [44.5, 41.2, 51.4], "PBEsol": [51.9, 48.1, 71.8], "LDA": [47.5, 42.6, 82.1]}, "mean_static_permittivity": {"r²SCAN+rVV10": 45.7, "PBEsol": 57.3, "LDA": 57.4}, "optical_permittivity_along_a_b_c": {"PBEsol on the r²SCAN+rVV10 structure": [4.79, 4.86, 4.79], "PBEsol": [4.79, 4.87, 4.79], "LDA": [4.78, 4.87, 4.78]}, "along c (the most polarisable axis in PBEsol)": {"static_permittivity's_numerical_range": {"r²SCAN+rVV10": [46.9, 71.1], "PBEsol": [57.4, "no upper bound"], "LDA": [54.5, "no upper bound"]}, "permittivity_between_fields_of_±1_MV_per_cm": {"r²SCAN+rVV10": 50.5, "PBEsol": 65.5, "LDA": 61.8}, "polarisation_gained_in_each_field_uC_per_cm2": {"r²SCAN+rVV10": [4.39, 4.39], "PBEsol": [5.71, 5.71], "LDA": [5.38, 5.38]}, "energy_stored_in_each_field_J_per_cm3": {"r²SCAN+rVV10": [2.18, 2.18], "PBEsol": [2.73, 2.73], "LDA": [2.43, 2.43]}}, "soft_mode_along_a_b_c_per_cm": {"r²SCAN+rVV10": [71, 74, 41], "PBEsol": [68, 62, 27], "LDA": [69, 65, 22]}, "its_share_of_the_ions'_permittivity": {"r²SCAN+rVV10": [0.13, 0.1, 0.15], "PBEsol": [0.13, 0.21, 0.3], "LDA": [0.17, 0.22, 0.47]}, "the_cell's_lowest_and_highest_optical_vibration_per_cm": {"PBEsol": [27, 784]}, "gap_eV": {"r²SCAN+rVV10": 4.0, "PBEsol": 3.47, "LDA": 3.49, "HSE06": 5.02, "dielectric-dependent hybrid": 5.39}, "dielectric-dependent_hybrid's_share_of_exact_exchange": 0.208, "space_group": {"r²SCAN+rVV10": "Pmm2, barely polar", "PBEsol": "Pmm2, barely polar", "LDA": "Pmm2, barely polar"}, "a_b_c_A": {"r²SCAN+rVV10": [4.144, 4.165, 4.14], "PBEsol": [4.13, 4.153, 4.125], "LDA": [4.096, 4.124, 4.09]}, "angles_deg": {"r²SCAN+rVV10": [90.0, 90.0, 90.0], "PBEsol": [90.0, 90.0, 90.0], "LDA": [90.0, 90.0, 90.0]}, "volume_per_formula_unit_A3": {"r²SCAN+rVV10": 71.45, "PBEsol": 70.77, "LDA": 69.08}, "mean_polar_shift_of_Zr_along_a_b_c_A": {"r²SCAN+rVV10": [0.0, -0.002, 0.0], "PBEsol": [0.0, -0.001, 0.0], "LDA": [0.0, 0.0, 0.0]}, "polarisation_of_the_ions'_shifts_by_formal_charges_uC_per_cm2": {"r²SCAN+rVV10": 0.4, "PBEsol": 0.2, "LDA": 0.1}, "mean_angle_at_the_anions_that_join_octahedra_deg": {"r²SCAN+rVV10": 163.3, "PBEsol": 162.2, "LDA": 161.3}, "what_explains_them_in_r²SCAN+rVV10": {"by_element": {"Sr": {"mean_bond_A": 2.77, "shortest_bond_A": 2.566, "coordination": 9.0, "largest_shift_A": 0.11, "mean_PBEsol_born_charge_along_a_b_c_e": [2.54, 2.69, 2.48]}, "Ba": {"mean_bond_A": 2.883, "shortest_bond_A": 2.691, "coordination": 10.4, "largest_shift_A": 0.07, "mean_PBEsol_born_charge_along_a_b_c_e": [2.66, 2.73, 2.69]}, "Zr": {"mean_bond_A": 2.098, "shortest_bond_A": 2.078, "coordination": 6.0, "largest_shift_A": 0.03, "mean_PBEsol_born_charge_along_a_b_c_e": [6.0, 6.06, 6.0]}, "O": {"largest_shift_A": 0.39, "mean_PBEsol_born_charge_along_a_b_c_e": [-2.87, -2.92, -2.86]}}, "framework's_bonds": {"ideal": 48, "lost": 0, "new": 0}, "valence_edge": {"over_the_mean_potential_at_the_oxygen_cores_eV": 121.58, "elements'_shares": {"O": 0.97}}, "conduction_edge": {"over_the_mean_potential_at_the_oxygen_cores_eV": 125.58, "elements'_shares": {"Zr": 0.86, "O": 0.06}}}, "changes": {"from": "perovskite SrZrO₃, stress-free", "1000 over the mean static permittivity": {"r²SCAN+rVV10": -7.2, "PBEsol": -9.3, "LDA": -13.1, "methods_agree_on_the_sign": "yes"}, "the permittivity between fields of ±1 MV/cm along the most polarisable axis": {"r²SCAN+rVV10": 14.6, "PBEsol": 26.1, "LDA": 26.7, "methods_agree_on_the_sign": "yes"}, "the gap, in eV": {"r²SCAN+rVV10": -0.3, "PBEsol": -0.29, "LDA": -0.31, "HSE06": -0.33, "dielectric-dependent hybrid": -0.38, "methods_agree_on_the_sign": "yes"}}, "r²SCAN+rVV10_structure": {"cell_A": [[8.287, 0.0, 0.0], [0.0, 8.33, 0.0], [0.0, 0.0, 8.281]], "fractional_positions": {"Sr": "0.0000 0.9868 0.0000; 0.0000 0.0015 0.5000; 0.0000 0.4961 0.5000; 0.5000 0.0005 0.0000", "Ba": "0.0000 0.4914 0.0000; 0.5000 0.0083 0.5000; 0.5000 0.5042 0.0000; 0.5000 0.5077 0.5000", "Zr": "0.2476 0.2477 0.2503; 0.2476 0.2477 0.7497; 0.2471 0.7521 0.2503; 0.2471 0.7521 0.7497; 0.7524 0.2477 0.2503; 0.7524 0.2477 0.7497; 0.7529 0.7521 0.2503; 0.7529 0.7521 0.7497", "O": "0.2108 0.2236 0.0000; 0.0000 0.2679 0.2920; 0.2275 0.0001 0.2750; 0.2841 0.2664 0.5000; 0.0000 0.2679 0.7080; 0.2275 0.0001 0.7250; 0.2821 0.7801 0.0000; 0.0000 0.7434 0.2085; 0.2595 0.5000 0.2323; 0.2098 0.7289 0.5000; 0.0000 0.7434 0.7915; 0.2595 0.5000 0.7677; 0.7892 0.2236 0.0000; 0.5000 0.2282 0.2141; 0.7725 0.0001 0.2750; 0.7159 0.2664 0.5000; 0.5000 0.2282 0.7859; 0.7725 0.0001 0.7250; 0.7179 0.7801 0.0000; 0.5000 0.7636 0.2782; 0.7405 0.5000 0.2323; 0.7902 0.7289 0.5000; 0.5000 0.7636 0.7218; 0.7405 0.5000 0.7677"}}, "notes_on_the_results": {"doubts": ["In r²SCAN+rVV10, PBEsol and the LDA a vibration that carries a dipole is so soft that the static permittivity along c (the most polarisable axis in PBEsol) is uncertain by more than 20%.", "In the LDA a vibration is so flat that the space group, and the directions of any tilts or polarisation, aren't settled."]}, "run_times": ["a search with the learned potential PET-MAD, 3 runs (20 to 40 atoms): 70 to 229 s each on 16 vCPUs (AMD EPYC, Intel Xeon).", "PBEsol relaxation in VASP, 4 runs (40 atoms): 199 to 628 s each on 32 vCPUs (AMD EPYC, Intel Xeon).", "PBEsol forces on displaced atoms in VASP, 5 runs (40 atoms): 1,585 to 3,040 s each on 32 vCPUs (AMD EPYC).", "r²SCAN+rVV10 relaxation in VASP, 2 runs (40 atoms): 1,194 to 1,902 s each on 32 vCPUs (AMD EPYC).", "PBEsol permittivity and Born charges by perturbation theory in VASP, 2 runs (40 atoms): 1,338 to 2,371 s each on 32 vCPUs (AMD EPYC, Intel Xeon).", "r²SCAN+rVV10 forces on displaced atoms in VASP, 5 runs (40 atoms): 961 to 1,956 s each on 32 vCPUs (AMD EPYC, Intel Xeon).", "r²SCAN+rVV10 relaxation under constant forces in VASP, 2 runs (40 atoms): 1,332 to 2,238 s each on 32 vCPUs (AMD EPYC).", "r²SCAN+rVV10 levels on a fine mesh in VASP (40 atoms): 941 s on 32 vCPUs (AMD EPYC).", "PBEsol relaxation under constant forces in VASP (40 atoms): 1,012 s on 32 vCPUs (AMD EPYC).", "PBEsol levels on a fine mesh in VASP, 2 runs (40 atoms): 672 to 683 s each on 32 vCPUs (AMD EPYC).", "LDA relaxation in VASP (40 atoms): 1,063 s on 32 vCPUs (AMD EPYC).", "LDA forces on displaced atoms in VASP, 2 runs (40 atoms): 291 to 1,989 s each on 32 vCPUs (AMD EPYC).", "LDA permittivity and Born charges by perturbation theory in VASP (40 atoms): 1,982 s on 32 vCPUs (Intel Xeon).", "LDA relaxation under constant forces in VASP (40 atoms): 621 s on 32 vCPUs (AMD EPYC).", "LDA levels on a fine mesh in VASP (40 atoms): 548 s on 32 vCPUs (AMD EPYC).", "HSE06 single point in VASP, 3 runs (20 to 40 atoms): 317 to 969 s each on 32 vCPUs (AMD EPYC).", "dielectric-dependent hybrid single point in VASP (40 atoms): 1,025 s on 32 vCPUs (AMD EPYC).", "PBEsol relaxation in VASP, 6 runs (20 atoms): 110 to 1,376 s each on 16 vCPUs (AMD EPYC, Intel Xeon).", "PBEsol forces on displaced atoms in VASP, 3 runs (20 atoms): 511 to 1,087 s each on 16 vCPUs (AMD EPYC, Intel Xeon).", "r²SCAN+rVV10 relaxation in VASP, 3 runs (20 atoms): 866 to 1,271 s each on 16 vCPUs (AMD EPYC, Intel Xeon).", "PBEsol permittivity and Born charges by perturbation theory in VASP, 2 runs (20 atoms): 721 to 784 s each on 16 vCPUs (AMD EPYC).", "r²SCAN+rVV10 forces on displaced atoms in VASP, 4 runs (20 atoms): 717 to 1,099 s each on 16 vCPUs (AMD EPYC, Intel Xeon).", "LDA relaxation in VASP, 2 runs (20 atoms): 265 to 296 s each on 16 vCPUs (AMD EPYC).", "LDA forces on displaced atoms in VASP, 3 runs (20 atoms): 176 to 689 s each on 16 vCPUs (AMD EPYC).", "PBEsol levels on a fine mesh in VASP, 2 runs (20 atoms): 147 to 223 s each on 16 vCPUs (AMD EPYC, Intel Xeon)."]}